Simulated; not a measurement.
{"formula": "BaGeO3", "space_group": "P2_12_12_1", "property": "point defect", "of": {"defect": "interstitial O"}, "method": {"name": "HSE06 supercell at one k-point, with the atoms held where r²SCAN left them after a search in PBEsol, and corrected for its size", "program": "VASP 6.6.1, with our DFT code for the band gap and the permittivities, and pydefect 0.10.1 for the correction", "known_error": "This sort of defect wasn't checked systematically, but donors' levels deeper than 0.1 eV were 0.3 eV from measured ones on average, and anion vacancies' 0.5 eV."}, "notes": ["Charges from +2 to −2 were calculated, in a supercell of 80 atoms whose images lie 10.9 Å apart. There, at one mean-value k-point, away from Γ, VASP relaxed 16 defect structures with PBEsol, and then, with r²SCAN, the best at each charge that the defect held. A relaxation stops, often at its first step in the second functional, once it is predicted to gain under 4 meV more in the first or 8 meV in the second, and that gain is counted. One that runs out of steps may have up to 50 meV left. The size correction (after Kumagai and Oba) uses a static permittivity of 10.2 to 11.7 by axis.", "Each charge's spin was chosen in PBEsol, at a k-point that splits degenerate levels, so a higher one may be the true one. Only its likeliest places were calculated, so a lower one may have been missed. Only the nearest neighbours are listed, so longer bonds may be left out.", "The remaining notes are on the crystal's structure and ground state.", "A real form can lie above another if it is made at high pressure or temperature. DFT can also misrank two forms, as r²SCAN puts rutile above anatase, and hcp Co above bcc.", "The gap in r²SCAN is typically 20 to 30% too narrow, by our tests."], "caution": "Some of these results are doubtful; see the notes after them.", "structure": {"cell": {"a": 4.625, "b": 5.735, "c": 12.875}, "sites": [["Ba", "4a", 0.2237, 0.1828, 0.3606], ["Ge", "4a", 0.1742, 0.8074, 0.5762], ["O", "4a", 0.2099, 0.2865, 0.9492], ["O", "4a", 0.2368, 0.1026, 0.5884], ["O", "4a", 0.2443, 0.6156, 0.6757]], "relaxed_in": "r²SCAN", "starting_structure": "a calculated one from the Materials Project"}, "values": {"host_band_gap_eV": 5.49, "stable_charges": [2, 1, 0, -2], "further_charges_may_be_stable": true, "transition_levels": [{"charges": "+2/+1", "above_valence_band_eV": 0.18, "below_conduction_band_eV": 5.31}, {"charges": "+1/0", "above_valence_band_eV": 1.28, "below_conduction_band_eV": 4.21}, {"charges": "0/-2", "above_valence_band_eV": 3.2, "below_conduction_band_eV": 2.29}]}, "ground_state": {"method": "r²SCAN", "program": "our DFT code", "energy_above_hull_meV_per_atom": 15, "magnetic_order": "none"}, "notes_on_the_results": {"notes": ["VASP then ran HSE06 on five of the defect's structures and on the perfect cell, with the atoms held. Those are the states that were stable in r²SCAN or might become so, and the hybrid hasn't tested any other charge. The valence-band top is the perfect cell's highest level, moved by r²SCAN's step from its k-point to the true top, and the gap of 5.5 eV is HSE06's by our DFT code.", "As the Fermi level rises through the gap, the defect's charge goes from +2 to +1, then 0, then −2. (+2/+1) lies 0.18 eV above the valence-band top and 5.31 eV below the conduction-band bottom. (+1/0) lies 1.28 eV above the valence-band top and 4.21 eV below the conduction-band bottom. (0/−2) lies 3.20 eV above the valence-band top and 2.29 eV below the conduction-band bottom. It takes more than one electron at once, but there the charge −1 lies 0.03 eV higher, so near that a negative U isn't shown.", "Counting from the valence-band top, the study from r²SCAN's energies, in the same gap, has (+2/+1) at 0.09 eV; (+1/0) at 1.36 eV; (0/−1) at 2.96 eV; (−1/−2) at 3.26 eV.", "At a charge of −2, it has 2 Ge at 1.87 to 2.11 Å and 2 Ba at 2.57 to 2.68 Å, and 2 O atoms have moved 0.9 to 1.0 Å away from it. At a charge of 0, it has 1 O at 1.51 Å. At a charge of +1, with one unpaired electron and 61% of the atoms' spin on one O, it has 1 O at 1.40 Å. At a charge of +2, it has 2 O at 1.44 to 1.60 Å, and one O atom has moved 0.9 Å towards it.", "At a charge of +1, HSE06 leaves a force of 2.2 eV/Å, net of any in the perfect cell, on an atom, so that state might gain up to some tenths of an eV by relaxing.", "That near the valence-band top, and at so high a charge, (+2/+1) may not lie in the gap at all, given the error of the correction for the cell's size.", "In the study in r²SCAN, the last hole at a charge of +2 is bound hardly more deeply, if at all, than one that traps itself in the perfect crystal, which gains 0.87 eV with its self-interaction avoided. So it may belong or pass to the host, and that charge may not be stable. HSE06 often makes so wide a gap too narrow, by a few tenths of an eV or, in the widest, by over 2 eV, so levels may lie further from one edge or both than is given, and one just inside the true gap may be missed.", "The remaining notes are on the crystal's structure and ground state.", "The crystal lies 15 meV per atom above another structure of this formula, one from OQMD in space group C2/c."]}, "run_times": {"this_property": ["Our DFT code, r²SCAN single point (20 atoms, 24 k-points): 19 s on 4 vCPUs (Intel Xeon 6975P-C).", "Our DFT code, HSE06 single point with band energies (20 atoms, 18 k-points, bands at 2 k-points): 2.7 min on 16 vCPUs (Intel Xeon).", "Our DFT code, r²SCAN single point with band energies (20 atoms, 64 k-points, bands at 4 k-points): 25 s on 4 vCPUs (Intel Xeon 6975P-C).", "Our DFT code, r²SCAN DFPT Γ-point phonons, permittivity and Born charges with their ground state (20 atoms, 24 k-points, further k-points of its own for the field's response): 7.3 min on 4 vCPUs (Intel Xeon Platinum 8259CL).", "pydefect, finite-size charge corrections, 19 runs: 2 to 5 s each on 4 vCPUs, summing to 51 s.", "Its runs, timed or not, include those on the perfect crystal, and the semilocal search for the defect's structures."]}}